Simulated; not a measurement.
{"material": "amorphous Lu₀.₆Ta₀.₄O₁.₉ on monolayer WSe₂", "family": "amorphous insulators on monolayer channels", "design": {"channel": "WSe2", "host": "Lu", "guest": "Ta", "share": 0.4, "nitrogen": 0}, "what": "one cell of amorphous Lu₀.₆Ta₀.₄O₁.₉", "formula": "Lu20Ta14O65", "method": "Quenched from the melt with the learned potential PET-MAD, which also gave the vibrations, and relaxed with its cell in r²SCAN (our DFT code). The gap with vibrations is from one snapshot, so its difference from the gap at rest is noisy. A gap is at Γ. It passes over one filled level for every 20 anions, and up to as many empty ones that are spread over fewer than ten atoms. The optical permittivity is from r²SCAN in VASP.", "check_against_measurements": {"summary": "This method failed its check, against 20 barriers for holes by photoemission on MoS₂ and WS₂ of one or more layers. A change of insulator was 1.31 eV off (root mean square), where 0.5 was allowed and predicting no change gives 1.28. The values were 1.0 eV off, and the worst, one each of TiO₂ and ZnO, 2.5 eV. Three changes of channel on silica were 0.95 eV off, against 0.57. Six conduction edges by internal photoemission were from 0.4 eV too low to 1.4 eV too high. These figures are from before hydrogen was tethered to the anions in the melt. The channel's gap, which the barrier for electrons subtracts, is unchecked, as are the density, the permittivity and the bonds.", "properties": {}}, "caveats": ["By our own rule, a cell is partly crystallised if its cations' strongest Bragg peak is over half a perfect crystal's. Glassy ones have 0.15 to 0.4 of it, and some lie between.", "The hybrid's gaps of these glasses can miss those of real films by about 2 eV either way. Silica's is 9.9 eV against a measured 8.9 (Afanas'ev and Stesmans, 2000)."], "quench_ps": 14.4, "partly_crystallised": false, "density_g_cm3": 8.731, "optical_permittivity_zz": 3.854, "gap_ev": {"r2scan": 4.079, "hse06": 5.225, "dielectric_dependent_pbe0": 6.084, "dielectric_dependent_pbe0_with_vibrations": 5.523}, "cations": {"Lu": {"anions_around": 6.9, "median_bond_angstrom": 2.259}, "Ta": {"anions_around": 5.714, "median_bond_angstrom": 1.965}}, "largest_force_left_ev_angstrom": 0.035, "structure_from_learned_potential": {"lattice_angstrom": [[11.064, 0.0, 0.0], [0.0, 11.064, 0.0], [0.0, 0.0, 11.064]], "sites_fractional": [["O", 0.5094, 0.3229, 0.6882], ["Lu", 0.3853, 0.1715, 0.6501], ["Lu", 0.2124, 0.2075, 0.3181], ["O", 0.8043, 0.2162, 0.0175], ["O", 0.0723, 0.1466, 0.4444], ["O", 0.2225, 0.5398, 0.1145], ["O", 0.0427, 0.9017, 0.848], ["Lu", 0.4177, 0.4967, 0.1102], ["O", 0.0906, 0.8423, 0.0871], ["O", 0.2769, 0.3613, 0.7388], ["Ta", 0.2017, 0.9544, 0.1881], ["O", 0.6667, 0.7996, 0.2166], ["O", 0.4904, 0.1509, 0.4359], ["O", 0.3971, 0.7852, 0.5924], ["O", 0.3303, 0.8195, 0.1387], ["Lu", 0.4493, 0.3438, 0.3645], ["O", 0.7583, 0.5942, 0.2971], ["O", 0.7122, 0.0494, 0.8338], ["Lu", 0.6551, 0.3523, 0.0202], ["O", 0.58, 0.7836, 0.7836], ["O", 0.6292, 0.2768, 0.2998], ["Lu", 0.9179, 0.241, 0.5344], ["O", 0.6441, 0.9452, 0.4449], ["O", 0.6185, 0.4666, 0.1754], ["Ta", 0.3318, 0.7221, 0.741], ["O", 0.7105, 0.5522, 0.9838], ["O", 0.0221, 0.624, 0.557], ["O", 0.402, 0.5341, 0.3009], ["Ta", 0.4318, 0.4559, 0.7761], ["O", 0.4452, 0.7848, 0.3407], ["Lu", 0.9934, 0.7669, 0.7066], ["Ta", 0.6995, 0.638, 0.1313], ["O", 0.1897, 0.2259, 0.9343], ["O", 0.3607, 0.5499, 0.6355], ["O", 0.1726, 0.686, 0.7289], ["O", 0.5752, 0.543, 0.7287], ["O", 0.3792, 0.6038, 0.8623], ["Lu", 0.5091, 0.9613, 0.8282], ["O", 0.8409, 0.7308, 0.0867], ["O", 0.0958, 0.8627, 0.5579], ["O", 0.63, 0.6863, 0.5268], ["Ta", 0.4987, 0.8448, 0.1683], ["Lu", 0.8783, 0.5242, 0.8847], ["O", 0.7652, 0.1378, 0.4623], ["O", 0.3835, 0.1112, 0.834], ["Ta", 0.067, 0.731, 0.433], ["Lu", 0.9264, 0.1858, 0.1671], ["O", 0.3635, 0.3056, 0.1883], ["Ta", 0.6423, 0.1062, 0.3499], ["Ta", 0.0718, 0.4835, 0.1722], ["O", 0.0562, 0.3398, 0.6288], ["Lu", 0.4476, 0.628, 0.4726], ["O", 0.9418, 0.0514, 0.6184], ["O", 0.0865, 0.3215, 0.2173], ["Ta", 0.684, 0.6966, 0.6871], ["Ta", 0.108, 0.0372, 0.5705], ["O", 0.5459, 0.0044, 0.231], ["O", 0.549, 0.9084, 0.0156], ["O", 0.7966, 0.8235, 0.6439], ["O", 0.8729, 0.9797, 0.0239], ["Ta", 0.117, 0.3006, 0.7973], ["Lu", 0.6846, 0.4039, 0.6408], ["O", 0.7719, 0.2219, 0.6704], ["Ta", 0.9526, 0.8369, 0.9929], ["O", 0.0625, 0.6007, 0.2936], ["Lu", 0.2025, 0.0193, 0.8766], ["O", 0.9732, 0.1915, 0.8299], ["Lu", 0.1854, 0.4822, 0.5691], ["Lu", 0.4335, 0.9447, 0.4683], ["O", 0.947, 0.4955, 0.0687], ["Lu", 0.3764, 0.204, 0.0148], ["Lu", 0.7292, 0.0186, 0.6173], ["Lu", 0.7373, 0.7808, 0.3937], ["O", 0.166, 0.125, 0.7103], ["O", 0.4626, 0.3913, 0.9442], ["O", 0.5669, 0.1814, 0.0226], ["O", 0.8514, 0.3451, 0.2533], ["Lu", 0.687, 0.039, 0.063], ["O", 0.3275, 0.8707, 0.8244], ["O", 0.5836, 0.4533, 0.4581], ["Ta", 0.8089, 0.1932, 0.8398], ["O", 0.0507, 0.4393, 0.8544], ["O", 0.0838, 0.0771, 0.2041], ["O", 0.2802, 0.0339, 0.0537], ["O", 0.2349, 0.6381, 0.4485], ["Lu", 0.2709, 0.677, 0.2611], ["O", 0.7728, 0.0874, 0.23], ["O", 0.8114, 0.3994, 0.4866], ["O", 0.8009, 0.5703, 0.7069], ["O", 0.1658, 0.8314, 0.3186], ["O", 0.9165, 0.7105, 0.871], ["O", 0.5241, 0.6719, 0.1065], ["O", 0.2824, 0.0373, 0.5408], ["Ta", 0.7277, 0.4223, 0.3374], ["O", 0.5271, 0.0267, 0.6448], ["O", 0.75, 0.3597, 0.8452], ["O", 0.2771, 0.3348, 0.4576], ["O", 0.3027, 0.032, 0.3006], ["O", 0.9213, 0.7988, 0.39]]}, "structure_after_r2scan": {"lattice_angstrom": [[10.913, 0.087, -0.248], [0.087, 10.853, 0.292], [-0.248, 0.292, 11.373]], "sites_fractional": [["O", 0.513, 0.3268, 0.6884], ["Lu", 0.3765, 0.1829, 0.6485], ["Lu", 0.2172, 0.1857, 0.3539], ["O", 0.8204, 0.1827, 0.0216], ["O", 0.0523, 0.1431, 0.4365], ["O", 0.1722, 0.5445, 0.1054], ["O", 0.0514, 0.9128, 0.8745], ["Lu", 0.3831, 0.519, 0.0703], ["O", 0.0997, 0.8235, 0.1112], ["O", 0.2756, 0.3656, 0.7279], ["Ta", 0.1986, 0.9595, 0.1863], ["O", 0.6946, 0.8027, 0.1862], ["O", 0.473, 0.1554, 0.3965], ["O", 0.3837, 0.7949, 0.5762], ["O", 0.3318, 0.8139, 0.1551], ["Lu", 0.4386, 0.3599, 0.3315], ["O", 0.7516, 0.6036, 0.3086], ["O", 0.7146, 0.0478, 0.8277], ["Lu", 0.6583, 0.3481, 0.0221], ["O", 0.553, 0.7814, 0.7709], ["O", 0.6252, 0.2915, 0.2927], ["Lu", 0.9081, 0.2588, 0.5153], ["O", 0.6442, 0.9584, 0.4529], ["O", 0.6711, 0.4651, 0.1704], ["Ta", 0.3399, 0.7333, 0.7326], ["O", 0.702, 0.5704, 0.9726], ["O", 0.0339, 0.6133, 0.5566], ["O", 0.385, 0.5507, 0.2649], ["Ta", 0.4337, 0.4559, 0.7727], ["O", 0.4964, 0.788, 0.3425], ["Lu", 0.9816, 0.7284, 0.697], ["Ta", 0.7175, 0.6323, 0.1251], ["O", 0.2055, 0.2332, 0.9185], ["O", 0.3669, 0.5613, 0.6345], ["O", 0.1779, 0.7055, 0.7291], ["O", 0.5825, 0.5433, 0.7428], ["O", 0.3734, 0.6002, 0.8613], ["Lu", 0.5198, 0.9686, 0.8274], ["O", 0.897, 0.638, 0.0974], ["O", 0.0815, 0.8606, 0.5603], ["O", 0.6304, 0.6869, 0.5373], ["Ta", 0.5037, 0.8346, 0.1634], ["Lu", 0.8813, 0.518, 0.9144], ["O", 0.74, 0.1642, 0.4716], ["O", 0.3947, 0.1196, 0.8339], ["Ta", 0.0564, 0.7342, 0.4307], ["Lu", 0.9295, 0.2148, 0.1888], ["O", 0.3761, 0.3341, 0.1513], ["Ta", 0.638, 0.1148, 0.3434], ["Ta", 0.0333, 0.486, 0.1812], ["O", 0.0593, 0.3363, 0.6177], ["Lu", 0.4402, 0.6346, 0.4586], ["O", 0.9351, 0.0599, 0.6125], ["O", 0.0987, 0.3403, 0.2518], ["Ta", 0.6775, 0.7015, 0.6943], ["Ta", 0.0964, 0.0349, 0.571], ["O", 0.5613, 0.9958, 0.2289], ["O", 0.5366, 0.9172, 0.0161], ["O", 0.7921, 0.8317, 0.6717], ["O", 0.8403, 0.9014, 0.0144], ["Ta", 0.1114, 0.3004, 0.7869], ["Lu", 0.6958, 0.4065, 0.6653], ["O", 0.7859, 0.2289, 0.6805], ["Ta", 0.9785, 0.8147, 0.9891], ["O", 0.0421, 0.6035, 0.3018], ["Lu", 0.2129, 0.0244, 0.8737], ["O", 0.9855, 0.1772, 0.8331], ["Lu", 0.1958, 0.4752, 0.5587], ["Lu", 0.4328, 0.9554, 0.4642], ["O", 0.9234, 0.3974, 0.0802], ["Lu", 0.3868, 0.2037, 0.0137], ["Lu", 0.7266, 0.0323, 0.6202], ["Lu", 0.7085, 0.7864, 0.3823], ["O", 0.1708, 0.1172, 0.7033], ["O", 0.4699, 0.392, 0.9386], ["O", 0.5792, 0.1758, 0.0321], ["O", 0.8687, 0.341, 0.3217], ["Lu", 0.7008, 0.0211, 0.0827], ["O", 0.3329, 0.8814, 0.8129], ["O", 0.5651, 0.4681, 0.4341], ["Ta", 0.8184, 0.1845, 0.8492], ["O", 0.0402, 0.4367, 0.8409], ["O", 0.0854, 0.0885, 0.2025], ["O", 0.2756, 0.0352, 0.0545], ["O", 0.2368, 0.6324, 0.4348], ["Lu", 0.2303, 0.6715, 0.2458], ["O", 0.7797, 0.097, 0.2425], ["O", 0.7949, 0.4266, 0.5103], ["O", 0.8136, 0.5845, 0.727], ["O", 0.1531, 0.8376, 0.3269], ["O", 0.965, 0.6884, 0.8803], ["O", 0.5308, 0.6682, 0.1057], ["O", 0.2701, 0.0643, 0.517], ["Ta", 0.7197, 0.4344, 0.3538], ["O", 0.5187, 0.0394, 0.638], ["O", 0.7567, 0.3549, 0.8587], ["O", 0.2915, 0.3353, 0.4585], ["O", 0.3093, 0.0158, 0.2991], ["O", 0.9007, 0.7961, 0.4051]]}, "run_times": ["r²SCAN and HSE06 on the channel in our DFT code, 2 runs (3 to 12 atoms): 24 to 45 s each on 16 vCPUs (AMD EPYC, Intel Xeon).", "melt, quench and vibrations of the glass with PET-MAD, 6 runs (99 atoms): 1,550 to 3,095 s each on 4 vCPUs (AMD EPYC).", "r²SCAN relaxation of the glass in our DFT code, 6 runs (99 atoms): 196 to 558 s each on 16 vCPUs (AMD EPYC, Intel Xeon).", "levels of the glass in our DFT code, once with HSE06 and twice with dielectric-dependent PBE0, 6 runs (99 atoms): 344 to 641 s each on 16 vCPUs (AMD EPYC).", "melt and quench of the film with PET-MAD, 16 runs (128 atoms): 2,063 to 2,522 s each on 4 vCPUs (AMD EPYC).", "relaxation of the sheet on the film with PET-MAD and D3, 16 runs (164 atoms): 469 to 928 s each on 4 vCPUs (AMD EPYC).", "r²SCAN+rVV10 relaxation of the stack in our DFT code, 16 runs (164 atoms): 103 to 261 s each on 16 vCPUs (AMD EPYC)."]}